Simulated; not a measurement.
{"formula": "WMo2Te6", "space_group": "P3m1", "property": "refractive index and optical absorption", "method": {"name": "r²SCAN with spin–orbit coupling, by independent particles, with the shift that would give HSE06's gap without the coupling, and without excitons, local fields or phonons", "program": "dft", "known_error": "In our tests it missed 15 measured gaps of compounds of Tl, Pb or Bi by 0.4 eV on average, mostly too low, and eight refractive indices were 4% too high."}, "notes": ["Each transition is smeared by 0.1 eV, which limits how well an onset is placed.", "Local fields would lower the index and the absorption most for light polarised perpendicular to its layers. In our tests on four layered semiconductors, that index less the one within the layers was 0.2 to 0.6 too high, so a large birefringence may be half the real one, and a small one many times too small or of the wrong sign.", "The onsets share the error of HSE06's gap. In our tests on 150 semiconductors to which it gave 1 to 4 eV, HSE06 missed the measured gap by 0.3 eV on average, and was up to about 1 eV too narrow in ionic ones.", "The remaining notes are on the crystal's structure and ground state.", "Without spin–orbit coupling, a narrow gap in r²SCAN+rVV10 of a compound of Sb, Te, Hg or Tl can be too wide as well as too narrow.", "With spin–orbit coupling a gap in r²SCAN+rVV10 is usually too narrow, so it needn't be nearer the real one than the gap without."], "values": {"refractive_index_at_long_wavelengths": 3.77, "electronic_permittivity": 14.2, "refractive_index_at_589_nm": 4.5, "refractive_index_at_589_nm_by_polarisation": {"across c": 4.87, "along c": 3.77}, "birefringence_at_long_wavelengths": 0.851, "birefringence_at_589_nm": 1.105, "abbe_number": null, "onset_of_direct_absorption_at_1_per_μm_eV": 1.22, "onset_above_band_gap_eV": 0.27, "onset_of_direct_absorption_at_10_per_μm_eV": 1.69, "direct_absorption_at_589_nm_per_μm": 29, "efficiency_of_an_ideal_solar_cell_0.5_μm_thick_by_direct_absorption_percent": 24.5}, "structure": {"cell": {"a": 3.54, "c": 22.029}, "sites": [["W", "1a", 0, 0, 0], ["Mo", "1a", 0, 0, 0.3557], ["Mo", "1b", "1/3", "2/3", 0.6777], ["Te", "1a", 0, 0, 0.5962], ["Te", "1a", 0, 0, 0.7592], ["Te", "1b", "1/3", "2/3", 0.0816], ["Te", "1b", "1/3", "2/3", 0.2743], ["Te", "1b", "1/3", "2/3", 0.4372], ["Te", "1b", "1/3", "2/3", 0.9183]], "relaxed_in": "r²SCAN+rVV10", "starting_structure": "a calculated one from the Alexandria database"}, "ground_state": {"method": "r²SCAN+rVV10", "program": "dft", "energy_above_hull_meV_per_atom": 22, "magnetic_order": "none"}, "notes_on_the_results": {"notes": ["Every transition is moved up by 0.31 eV, which without the coupling would make the least direct gap 1.31 eV, as in HSE06. The coupling narrows r²SCAN's least direct gap by 0.28 eV, to 0.72 eV, which the shift makes 1.03 eV. It narrows r²SCAN's band gap by 0.27 eV, and the same change turns the 1.22 eV in HSE06 into 0.96 eV.", "Some polarisation reaches 1 per μm at 1.20 eV, and at 1.76 eV all of them do, a spread of 0.55 eV. By axis, it is first reached at 1.20 eV across c and 1.76 eV along c.", "Up to 8 eV, the mean ε₂, smoothed, has peaks of 14 at 3.2 eV and 15 at 4.5 eV.", "Light of 589 nm lies above the direct gap, so the index there is the real part of a complex one, which we haven't tested and which can change fast with the wavelength. The mean index doesn't rise from 656 nm to 486, where it is 4.61 and 4.06, so it has no Abbe number.", "Sunlight (AM1.5G) offers 50.6 mA/cm² above the band gap of 0.96 eV, of which a film 500 nm thick on a mirror, with no reflection at its front, absorbs 40.2 by direct transitions. With only the radiative loss of a perfect absorber with that gap, a film's efficiency would be 24.5%.", "Without the coupling, by the same functional and shift, absorption would reach 1 per μm at 1.37 eV, which is 0.15 eV above its band gap of 1.22 eV; the spread between polarisations would be 0.51 eV; at 589 nm the absorption would be 28 per μm and the index 4.55; a film's efficiency would be 29.0%."]}, "run_times": {"this_property": ["r²SCAN single point, 2 runs (9 atoms): 8 s (49 k-points) and 18 s (225 k-points) on 4 vCPUs (AMD EPYC).", "r²SCAN single point with band energies, 2 runs (9 atoms, 144 k-points): 18 s (bands at 11 k-points) and 36 s (bands at 61 k-points) on 4 vCPUs (AMD EPYC).", "HSE06 single point with band energies (9 atoms, 144 k-points, bands at 5 k-points): 1.9 min on 16 vCPUs (AMD EPYC).", "HSE06 single point (9 atoms, 144 k-points): 2.9 min on 16 vCPUs (AMD EPYC).", "r²SCAN+SOC single point with band energies (9 atoms, 144 k-points, with a search for the band edges over many further k-points): 37 s on 16 vCPUs (AMD EPYC).", "r²SCAN+SOC single point with independent-particle optics (9 atoms, 200 k-points, 5,400-point k-mesh for the optics, 118 empty bands): 23 min on 32 vCPUs (AMD EPYC).", "r²SCAN single point with independent-particle optics (9 atoms, 200 k-points, 5,400-point k-mesh for the optics, 59 empty bands): 4.2 min on 16 vCPUs (AMD EPYC).", "r²SCAN single point with independent-particle optics (9 atoms, 200 k-points, 59 empty bands): 19 min on 4 vCPUs (AMD EPYC).", "Together these used 16 vCPU-hours."]}}